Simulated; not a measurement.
{"formula": "Y3ZrS6", "space_group": "R-3", "property": "band gap", "method": {"name": "HSE06, without phonons or spin–orbit coupling", "program": "dft", "known_error": "We have no test on such magnets, and in our tests on 44 magnetic insulators of 3d metals HSE06 missed the measured gap by 0.7 eV on average."}, "notes": ["The least direct gap is taken within one spin.", "HSE06's band edges were sought on its k-mesh, at points where the ground state's bands lie at or near their edges, and where its own levels pointed to a narrower gap. So a place that symmetry doesn't fix is usually taken from those bands, and is only rough.", "Coordinates of k are in the reciprocal axes of the conventional cell.", "The remaining notes are on the crystal's structure and ground state.", "r²SCAN can give a metal moments that are too large, or that the real one lacks, and can choose the wrong order."], "caution": "The crystal's structure or ground state is in some doubt; see the notes after the results.", "structure": {"cell": {"a": 11.348, "c": 13.315}, "sites": [["Y", "18f", 0.052, 0.272, 0.1975], ["Zr", "3a", 0, 0, 0], ["Zr", "3b", 0, 0, 0.5], ["S", "18f", 0.0214, 0.2057, 0.3959], ["S", "18f", 0.0316, 0.1935, 0.8819]], "relaxed_in": "r²SCAN", "starting_structure": "a calculated one from the Alexandria database"}, "values": {"band_gap_eV": 0.55, "gap_type": "indirect", "valence_top_at": "near k = (0.06, 0.17, 0.8)", "conduction_bottom_at": "near k = (0.48, −0.29, 0.05)", "least_direct_gap_eV": 0.63, "least_direct_gap_at": "near k = (0.69, −0.33, 0.16)", "sizes_of_the_largest_moments_within_atomic_spheres_μB": {"Zr": 0.49}}, "ground_state": {"method": "r²SCAN", "program": "dft", "energy_above_hull_meV_per_atom": 91, "band_gap_eV": 0.0, "magnetic_order": "ferromagnetic", "kind_of_order_is_decided_in_this_method": false}, "notes_on_the_results": {"notes": ["Both edges belong to the majority spin.", "The structure was relaxed as a metal's, since r²SCAN leaves it no gap.", "The remaining notes are on the crystal's structure and ground state.", "The magnetic order is undecided, since the lowest states are too close to rank with confidence.", "A distortion to a lower symmetry strains the crystal by up to 0.2% and shifts atoms by up to 0.05 Å, which is averaged out in the structure that is given.", "The ground state's bands, in r²SCAN, touch or overlap only slightly, and that functional can close a real gap."]}, "run_times": {"this_property": ["HSE06 single point with band energies, 4 runs (20 atoms, 36 k-points, spin-polarised): from 97 s (bands at 15 k-points) to 2.9 min (bands at 14 k-points) on 32 vCPUs (AMD EPYC), summing to 8.7 min."]}}